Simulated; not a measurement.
{"film": "WSi2", "face": "tetragonal WSi₂(112)", "precursor": "WF6", "co_reactants": ["SiH3Cl"], "about": "A calculated cycle of thermal atomic layer deposition (ALD), in growth on one face of the film itself, so it says nothing of nucleation on another material. Its values are calculated, and use a measurement only where they say so. The precursor and the process may never have been tried, and volatility wasn't calculated. * marks an adsorbed species, (g) a gas and (s) a solid. Formulas show which atoms are joined, and no multiple bonds.", "caveat": "In rev-vdW-DF2's tests of this slab with Cl, CO and an adatom, a finer k-mesh than the energies' moved an energy of adsorption by up to 0.005 eV (0.3%), a wider cell (where the site was the same) by 0.04 eV (2.4%), and more held layers by 0.09 eV (5.5%), where the percentages are of those energies' mean size. Its outer atoms shift off their symmetric places, in patterns that lie within 0.02 eV a cell of one another. The film is taken to be this form of the crystal, though it may grow in another, or be amorphous.", "series": ["Thermal ALD on tetragonal WSi₂(112) with SiH3Cl, in which the metal's precursor changes", "Thermal ALD on tetragonal WSi₂(112) from WF6, in which the co-reactant changes", "Thermal ALD from WF6 and SiH3Cl, in which the film or its face changes"], "conditions": "WF6 at 10 Pa for 2 s, then SiH3Cl at 100 Pa for 10 s, each followed by 5 s in vacuum.", "method": {"slab": "The slab was cut from the crystal at rev-vdW-DF2's lattice (a = 3.226, c = 7.858 Å), and is 8.4 Å thick, with its lowest 57% of atoms held and Si outermost. In rev-vdW-DF2 it had the lowest surface energy of 19 endings of 9 low-index faces that aren't polar, each in its smallest cell, at chemical potentials midway between those of the film's equilibria with its two neighbouring solids.", "dft": "Plane-wave PAW DFT in our DFT code. Each adsorbed fragment and each step was calculated alone on a slab about 11 to 14 Å wide. Learned potentials proposed poses and paths, and rev-vdW-DF2 gave the structures and the adsorbates' harmonic vibrations. r²SCAN+rVV10, optB88-vdW and RPBE are single points on those. optB88-vdW is close kin to rev-vdW-DF2, so their agreement shows little. RPBE has no dispersion, and can leave a molecule unbound on those structures, which acts as a false barrier to its landing, so its kinetics means little for bulky precursors.", "network": "The steps were listed by rule: the loss of each ligand, the scissions of small fragments, chosen transfers of H and of ligands, and the ways to volatile products. A step outside that list may be faster. A metal complex or silane that any of our cycles doses is taken only in the pose in which it lands, even where a step makes it on the face. Some have a form that is lower by 0.2 to about 2 eV, so such a step can be far too slow.", "rates": "Harmonic transition-state theory, on the adsorbates' own modes less a saddle's lowest, with those under 50 cm⁻¹ raised to that, and ideal gases with their full entropy. There's no tunnelling, and equivalent paths count once. Diffusion and a molecule's landing in its adsorbed state are assumed to have no barrier. An atom joins or leaves a solid, with no barrier, as a bare adatom. On a flat face a lone one usually lies well above the solid, so the last ligand may leave more easily at a real step or island. A metal atom can also do so with one of the face's O, as at a kink, and in a further run with one halogen. Either can give etching, which may or may not be real. Where DFT's layers of a compound film's own elements, or of Al or Zn, gather into islands, atoms also pass straight between those and the solids, which can speed etching as well as growth, though a step's values are a lone adatom's. Other atoms first have to leave theirs.", "simulation": "Our own mean-field rate equations, with 15 sites a nm² and nothing fitted to measurements, ran from the clean face for up to 100 cycles. Residues can go on building up for thousands, so even a growth that isn't marked as still changing may later fall, or stop. By-products never return, one with a metal, Si or B but no C or H leaves no faster than its vapour pressure in that functional allows (where it isn't also a reactant, and the calculated solids and 100 Pa of O2 can make it up; RPBE's is often many powers of ten above the others', and can give false etching), and the face keeps its structure. In a cycle, residues stay on top and block the face, and a solid that their chemical potentials favour is only noted. The precursor was also run by itself, on the steps that all its cycles on this face share, and once more with its metal's carbides, nitrides, oxides and phosphides free to grow and one atomic layer of the film within reach. Any carbon of its own can also become graphite, with no barrier, in a third such run, and in no other. In those three its own O, and its N except on a nitride, are crowded as its other fragments are. No other solid has a surface of its own, so the model can miss the growth of an oxide that ends a real window. The cycles ended sooner only where they repeated exactly, or were very slow to integrate. Any others are marked as still changing if their deposit varied by over 5% plus 0.005 atoms a nm² in the last 30, unless they swing. A swing's mean can depend on the time steps. The metal and each calculated compound of the film's two elements can grow, with no barrier to nucleation or to mixing, though a bare metal atom reaches a compound only through its pure solid, and one atomic layer of the earlier film can react in each cycle, or in the whole of a reactant's run by itself. Many windows rest on that depth. Si or B that nothing takes up stays adsorbed, so its dose limits itself by assumption. Bare foreign adatoms that are under 1e-20 a site name no solid, unless the face also holds islands of them, or bare carbon chains.", "crowding": "A fragment's binding weakens as in DFT's layers of it, or of one with the same two or more atoms other than H, and steeply beyond the densest, which a small cell can make too sharp for a large ligand. Any other, and NH3, is raised by the layer's spreading pressure times its van der Waals footprint, and if it's volatile by at most its binding. Any attraction in DFT's layers is left out, unless single atoms gather into islands. A gas with a calculated vapour pressure counts as volatile above 1e-4 Pa, a sharp switch that can itself start or stop the growth. Only this cycle's own layers lend their curves, so another cycle on this face may crowd the same fragment differently. A molecule that may lie on top of the layer takes almost no room, so one that evaporates slowly can pile up past a layer. A metal complex's saddle is raised as its reactants are, and any other by the mean of its two sides. There are no hydrogen bonds between unlike species, so NH3 and H2O are hindered too much. In 5678 of our rev-vdW-DF2 calculations of a fragment or a saddle in a layer of another, made after this rule was chosen, the mean rise was 0.52 eV, and 0.80 eV by this rule, whose mean error was 0.50 eV (77% of the rises' mean size). 40% of those layers were of O, CO, Cl or F, and 75% on pure metals. A full layer can jam, since a step's products need their whole size in it, which can give a false lack of growth. Growth can be very sensitive to those sizes: making one residue 7% smaller cut one cycle's a hundredfold, and giving fragments that differ only in H their own sizes, in place of one, moved some onsets by over 200 K, in several functionals alike. The model also assumes that H crowds only H, that bare metal atoms crowd only each other, that a co-reactant's own O, N, halogen, Si, B, Al or Zn species crowd only each other (but for O beside a halide or oxide precursor), and that all the rest crowd each other. In DFT's layers those groups do crowd each other. The assumption stands in for a real layer's defects and for reactions on top of it, so the groups' amounts can add up to more than a real face holds. One further run has a single group."}, "checks_against_measurements": ["This model missed our pass mark against published processes (70% of each outcome right, and temperatures within 50 K, better than guessing their median and 75% in order). So did an earlier version, whose cases guided its changes. It ran at its own doses, on flat faces, and is fitted to no case, but wasn't built blind to any. Growth counted, self-limited or not, at any temperature that the paper tried, unless one foreign solid stayed favoured. The figures are rev-vdW-DF2's. Its new cases are too few for a pass. Of 6 processes that grew the metal, it grew it in 3, but all of those are just old cases with one more dose. In 6 that grew an oxide or a nitride, it grew no metal, but nothing else either. For 7 precursors, its temperatures of decomposition were a mean 219 K from the published ones (42% of the absolute temperature; +162 K with its sign), or 120 K (23%; +40 K) if their carbon can become graphite, against 85 K for guessing their median. Many of the published ones are only upper bounds, and one is disputed. On the old cases, which are no test of the changes, it grew the metal in 19 of the 24 that did (RPBE in 4, and rev-vdW-DF2 in 2 if every adsorbate crowds every other), and wrongly in 3 of the 11 that didn't. It was off by 78 K (16%; +58 K) in 18 lowest reported temperatures of growth, against 47 K for guessing, and by 267 K (50%; +255 K) in 8 of decomposition, or 126 K (24%; +37 K) with graphite, against 86 K. Temperatures outside 50 to 650 °C count as those ends, and without graphite 9 of the 15 precursors didn't decompose below 650 °C. Most of the processes that grew the metal burn the ligands of Ru, Rh or Ir, and none confirms the model's growth from a chloride, or of a silicide or an aluminide.", "Against the tabulated enthalpies of 26 whole reactions of 12 precursors (halides, carbonyls and RuO₄), for each molecule of precursor, the mean absolute error was 1.57 eV (47% of the mean size) in rev-vdW-DF2, 1.59 (47%) in r²SCAN+rVV10, 1.94 (57%) in optB88-vdW and 1.76 (52%) in RPBE. Every one was too far uphill in every method, so the methods' spread doesn't show this error. VASP repeated three of them in all but RPBE, and was a further 0.05 to 0.36 eV uphill (2% to 13% of the error). In rev-vdW-DF2, 93 differences between them of over 0.3 eV (5.1 on average) were 15% off, and 95% had the right sign. So rev-vdW-DF2 missed our pass mark (0.5 eV and 15%). For 3 that burn two precursors' ligands, the mean absolute error was 5.53 eV (8.9% of the mean size) in rev-vdW-DF2, 4.46 (7.1%) in r²SCAN+rVV10, 5.67 (9.1%) in optB88-vdW and 4.88 (7.8%) in RPBE. So rev-vdW-DF2 missed our pass mark (the same).", "Against 15 barriers of small molecules on Ru, Rh, Ir and NiAl, derived from measurements (three are those of functionals that match molecular beams, one of them RPBE), the mean absolute error was 0.41 eV (46% of the mean size) in rev-vdW-DF2, 0.50 (55%) in r²SCAN+rVV10, 0.35 (39%) in optB88-vdW and 0.16 (18%) in RPBE. On average rev-vdW-DF2 put the 7 from the gas 0.56 eV (77%) too low, the 5 splittings on the surface 0.29 eV (31%) too low and the 3 recombinations 0.28 eV (22%) too high. In rev-vdW-DF2, 29 differences between them of over 0.2 eV (0.87 on average) were 58% off, and 86% had the right sign. So rev-vdW-DF2 missed our pass mark (0.2 eV and 25%, with differences under 50% off and 85% right in sign). RPBE met it. Trends between faces are barely tested. No measured case had a halogen, a precursor or a large ligand, or was on Mo or a silicide.", "Against 9 binding energies of H, O and small molecules on Ru, Rh and Ir, derived from measurements, the mean absolute error was 0.33 eV (29% of the mean size) in rev-vdW-DF2, 0.49 (43%) in r²SCAN+rVV10, 0.33 (29%) in optB88-vdW and 0.29 (25%) in RPBE. In rev-vdW-DF2, all of them were too strong. RPBE's error is mostly that of NH₃ and two alkanes, which it binds too weakly or not at all. In rev-vdW-DF2, 7 differences between them of over 0.2 eV (0.61 on average) were 25% off, and 100% had the right sign. So rev-vdW-DF2 missed our pass mark (0.2 eV and 25%, with differences under 50% off and 85% right in sign). Trends between faces are barely tested. No measured case had a halogen, a precursor or a large ligand, or was on Mo or a compound."], "this_network": {"fragments": 50, "steps": {"with a saddle": 61, "with no saddle on their lowest proposed path": 4, "with an estimated top": 3, "dropped, since a fragment of theirs falls apart by itself": 2}, "layers": 9}, "how_steps_are_given": "Each functional's list is the reaction energy and the barrier (electronic, in eV), and log10 of the rate constant per second at 200, 300 and 400 °C. All are for the bare face, and count from reactants that lie apart, so crowding changes them. A rate is the constant times each reactant's coverage, and a landing's is for one site at its dose's pressure. The bonds and the prefactor are rev-vdW-DF2's, and the prefactor goes with the electronic barrier at 300 °C. The lists of fastest steps rank only scissions, chosen transfers and desorption, and not additions or most other reverse steps, which may be faster.", "cycle": {"simulation": "rev-vdW-DF2's at 400 °C", "outcome": "self-limited growth; a dose converts or removes nearly all of the main solid within reach, so the amounts may depend on that assumed depth", "its mean cycle's balance for each W atom, to two figures, without traces but with side reactions, which an endless supply of gas can make huge": "WF6(g) + 7.6 SiH3Cl(g) → WSi2(s) + 0.25 SiClF3(g) + 0.39 SiF4(g) + 3.1 SiCl2(g) + 1.8 SiF2(g) + 11 H2(g) + 1.1 HCl(g)", "route": "One closed route along that cycle's net flows, for one unit of WSi2. Others run beside it, so its net reaction needn't be the balance.", "net": {"reaction": "WF6(g) + 10 SiH3Cl(g) → WSi2(s) + 5 SiCl2(g) + 3 SiF2(g) + 15 H2(g)", "electronic energy, and free energy at 200, 300 and 400 °C with each gas at 1 bar, in eV": {"rev-vdW-DF2": [4.69, -3.37, -4.86, -6.37], "r²SCAN+rVV10": [7.34, -0.71, -2.21, -3.71], "optB88-vdW": [5.33, -2.72, -4.21, -5.72], "RPBE": [5.31, -2.74, -4.24, -5.74]}, "agreement": "The functionals agree on the sign at 300 °C, where they differ by up to 2.65 eV, or 68% of its mean size.", "by_other_methods": {"about": "Enthalpy at 298 K, partly from measurement. The gases and the solid's free atoms are in each method, in Gaussians, with rev-vdW-DF2's vibrations. The atoms condense by their elements' measured enthalpies of sublimation (CRC Handbook, 2000), and a compound forms from its elements in rev-vdW-DF2. It has no spin–orbit coupling, whose lowering of a heavy atom would put deposition further downhill. No rate or simulation uses it. Against the tabulated enthalpies of 12 reductions of gaseous halides and oxides by H₂, the mean absolute error was 0.46 eV (20% of the mean size) in ωB97M-V, 0.55 (23%) in ωB97M(2) and 0.35 (15%) in CCSD(T). So ωB97M-V missed our pass mark (0.5 eV and 15%). On the 26 reactions by which the slabs' methods were checked, the mean absolute error was 0.72 eV (21% of the mean size) in ωB97M-V, 0.85 (25%) in ωB97M(2) and 0.32 (9.4%) in CCSD(T). On the 3 that burn ligands, the mean absolute error was 1.68 eV (2.7% of the mean size) in ωB97M-V, 1.68 (2.7%) in ωB97M(2) and 0.32 (2.1%) in CCSD(T) (on the 1 that gave a value). No scored case had Rh or Ir.", "enthalpy_at_25_°C_eV": {"CCSD(T)": 4.33, "ωB97M-V": 3.83, "ωB97M(2)": 4.83}}}, "doses": [{"dose": "WF6", "sum": "3/2 WSi2(s) + WF6(g) → 5/2 W(s) + 3 SiF2(g)", "steps": [{"step": "WF6(g) → WF6*", "rev-vdW-DF2": [-0.97, 0.0, 3.7, 3.6, 3.6], "r²SCAN+rVV10": [-1.44, 0.0, 3.7, 3.6, 3.6], "optB88-vdW": [-1.13, 0.0, 3.7, 3.6, 3.6], "RPBE": [-0.26, 0.0, 3.7, 3.4, 3.3]}, {"step": "WF6* → WF5* + F*", "rev-vdW-DF2": [-1.27, 0.08, 10.7, 10.9, 11.0], "r²SCAN+rVV10": [-1.25, 0.08, 10.7, 10.9, 11.0], "optB88-vdW": [-1.22, 0.11, 10.4, 10.6, 10.8], "RPBE": [-1.07, 0.29, 8.6, 9.1, 9.5], "bonds_at_the_saddle": "W–F 2.27 Å", "log10_prefactor": 11.6}, {"step": "WF5* → WF4* + F*", "note": "In DFT further bonds parted beyond its top.", "rev-vdW-DF2": [-0.78, 0.06, 12.2, 12.3, 12.4], "r²SCAN+rVV10": [-0.75, 0.11, 11.7, 11.9, 12.0], "optB88-vdW": [-0.77, 0.06, 12.2, 12.3, 12.4], "RPBE": [-0.89, 0.11, 11.7, 11.9, 12.0], "bonds_at_the_saddle": "W–F 2.63 Å", "log10_prefactor": 12.8}, {"step": "WF4* → WF3* + F*", "note": "Its lowest proposed path had no saddle. Any further barrier is the height of a pose on that path over the lowest one.", "rev-vdW-DF2": [-1.21, 0.0, 13.0, 13.1, 13.1], "r²SCAN+rVV10": [-1.41, 0.0, 13.0, 13.1, 13.1], "optB88-vdW": [-1.09, 0.0, 13.0, 13.1, 13.1], "RPBE": [-1.09, 0.0, 13.0, 13.1, 13.1], "log10_prefactor": 13.1}, {"step": "WF3* → WF2* + F*", "note": "In DFT further bonds parted beyond its top.", "rev-vdW-DF2": [-1.34, 0.03, 12.5, 12.5, 12.6], "r²SCAN+rVV10": [-1.37, 0.07, 12.1, 12.2, 12.3], "optB88-vdW": [-1.34, 0.02, 12.6, 12.6, 12.7], "RPBE": [-1.55, 0.0, 12.8, 12.8, 12.8], "bonds_at_the_saddle": "W–F 2.59 Å", "log10_prefactor": 12.8}, {"step": "WF2* → WF* + F*", "rev-vdW-DF2": [-1.3, 0.04, 11.9, 12.0, 12.0], "r²SCAN+rVV10": [-1.45, 0.03, 11.9, 12.0, 12.0], "optB88-vdW": [-1.3, 0.04, 11.8, 11.9, 12.0], "RPBE": [-1.38, 0.05, 11.8, 11.9, 11.9], "bonds_at_the_saddle": "W–F 2.00 Å", "log10_prefactor": 12.3}, {"step": "WF* → W* + F*", "rev-vdW-DF2": [0.49, 1.04, 1.4, 3.3, 4.7], "r²SCAN+rVV10": [0.5, 1.09, 0.9, 2.9, 4.3], "optB88-vdW": [0.48, 1.05, 1.3, 3.3, 4.6], "RPBE": [0.56, 1.16, 0.1, 2.3, 3.8], "bonds_at_the_saddle": "W–F 2.10 Å", "log10_prefactor": 12.5}, {"step": "W* → W(s)", "reaction_energy_eV": {"rev-vdW-DF2": -1.45, "r²SCAN+rVV10": -1.53, "optB88-vdW": -1.44, "RPBE": -1.31}}, {"step": "1/2 WSi2(s) → 1/2 W(s) + Si*", "times": "3", "reaction_energy_eV": {"rev-vdW-DF2": 0.52, "r²SCAN+rVV10": 0.62, "optB88-vdW": 0.48}}, {"step": "Si* + F* → SiF*", "times": "3", "rev-vdW-DF2": [0.64, 1.33, -1.2, 1.3, 3.0], "r²SCAN+rVV10": [0.6, 1.56, -3.6, -0.7, 1.3], "optB88-vdW": [0.65, 1.32, -1.2, 1.3, 3.0], "RPBE": [0.67, 1.4, -2.0, 0.6, 2.4], "bonds_at_the_saddle": "F–Si 1.79 Å", "log10_prefactor": 12.9}, {"step": "SiClF2* → SiF2* + Cl*", "times": "3", "rev-vdW-DF2": [-0.23, 0.19, 10.2, 10.6, 10.8], "r²SCAN+rVV10": [-0.31, 0.15, 10.6, 10.9, 11.1], "optB88-vdW": [-0.17, 0.27, 9.3, 9.8, 10.2], "RPBE": [-0.06, 6.8, 7.7, 8.4], "bonds_at_the_saddle": "Si–Cl 2.74 Å", "log10_prefactor": 12.2}, {"step": "SiF2* → SiF2(g)", "times": "3", "rev-vdW-DF2": [1.85, 1.85, -1.7, 1.5, 3.8], "r²SCAN+rVV10": [2.33, 2.33, -6.8, -2.7, 0.2], "optB88-vdW": [1.83, 1.83, -1.4, 1.8, 4.0], "RPBE": [1.39, 1.39, 3.2, 5.6, 7.2], "log10_prefactor": 17.8}, {"step": "SiF* + Cl* → SiClF*", "times": "3", "rev-vdW-DF2": [0.16, 0.47, 7.3, 8.2, 8.8], "r²SCAN+rVV10": [0.21, 0.57, 6.2, 7.2, 8.0], "optB88-vdW": [0.07, 0.41, 8.0, 8.7, 9.2], "RPBE": [0.23, 0.56, 6.3, 7.3, 8.0], "bonds_at_the_saddle": "Si–Cl 2.30 Å", "log10_prefactor": 12.3}, {"step": "SiClF* + F* → SiClF2*", "times": "3", "rev-vdW-DF2": [0.17, 0.53, 7.0, 8.0, 8.7], "r²SCAN+rVV10": [0.24, 0.57, 6.5, 7.5, 8.3], "optB88-vdW": [0.11, 0.55, 6.7, 7.8, 8.5], "RPBE": [-0.01, 0.64, 5.8, 7.0, 7.8], "bonds_at_the_saddle": "Si–F 2.18 Å", "log10_prefactor": 12.6}]}, {"dose": "SiH3Cl", "sum": "5/2 W(s) + 10 SiH3Cl(g) → 5/2 WSi2(s) + 5 SiCl2(g) + 15 H2(g)", "steps": [{"step": "SiH3Cl(g) → SiH3Cl*", "times": "10", "rev-vdW-DF2": [-0.34, 0.0, 5.0, 5.0, 4.9], "r²SCAN+rVV10": [-0.35, 0.0, 5.0, 5.0, 4.9], "optB88-vdW": [-0.39, 0.0, 5.0, 5.0, 4.9], "RPBE": [0.14, 0.14, 1.0, 1.5, 1.9]}, {"step": "SiH3Cl* → SiH2Cl* + H*", "times": "10", "rev-vdW-DF2": [-1.18, 0.29, 9.0, 9.4, 9.6], "r²SCAN+rVV10": [-1.35, 0.32, 8.6, 9.1, 9.4], "optB88-vdW": [-1.16, 0.38, 8.1, 8.6, 9.0], "RPBE": [-1.19, 0.31, 8.8, 9.2, 9.5], "bonds_at_the_saddle": "Si–H 1.56 Å", "log10_prefactor": 11.9}, {"step": "SiH2Cl* → SiHCl* + H*", "times": "10", "rev-vdW-DF2": [-0.41, 0.5, 7.1, 7.9, 8.5], "r²SCAN+rVV10": [-0.52, 0.57, 6.4, 7.3, 8.0], "optB88-vdW": [-0.33, 0.57, 6.4, 7.4, 8.0], "RPBE": [-0.25, 0.59, 6.1, 7.1, 7.8], "bonds_at_the_saddle": "Si–H 1.62 Å", "log10_prefactor": 12.3}, {"step": "SiHCl* → SiH* + Cl*", "times": "5", "rev-vdW-DF2": [-0.32, 0.24, 9.9, 10.3, 10.6], "r²SCAN+rVV10": [-0.38, 0.3, 9.3, 9.8, 10.2], "optB88-vdW": [-0.31, 0.27, 9.6, 10.0, 10.4], "RPBE": [-0.35, 0.26, 9.7, 10.2, 10.5], "bonds_at_the_saddle": "Si–Cl 2.27 Å", "log10_prefactor": 12.4}, {"step": "SiHCl* → SiCl* + H*", "times": "5", "rev-vdW-DF2": [-0.16, 0.59, 6.9, 7.9, 8.6], "r²SCAN+rVV10": [-0.2, 0.67, 6.1, 7.2, 8.1], "optB88-vdW": [-0.15, 0.64, 6.4, 7.5, 8.3], "RPBE": [-0.23, 0.61, 6.7, 7.8, 8.5], "bonds_at_the_saddle": "Si–H 2.00 Å", "log10_prefactor": 13.1}, {"step": "SiCl* + Cl* → SiCl2*", "times": "5", "rev-vdW-DF2": [0.26, 0.55, 6.5, 7.6, 8.3], "r²SCAN+rVV10": [0.29, 0.65, 5.5, 6.7, 7.5], "optB88-vdW": [0.25, 0.57, 6.3, 7.4, 8.1], "RPBE": [0.37, 0.7, 5.0, 6.3, 7.2], "bonds_at_the_saddle": "Cl–Si 2.30 Å", "log10_prefactor": 12.4}, {"step": "SiCl2* → SiCl2(g)", "times": "5", "rev-vdW-DF2": [2.21, 2.21, -5.4, -1.5, 1.2], "r²SCAN+rVV10": [2.61, 2.61, -9.7, -5.1, -1.8], "optB88-vdW": [2.17, 2.17, -5.0, -1.2, 1.4], "RPBE": [1.48, 1.48, 2.4, 4.9, 6.7], "log10_prefactor": 17.9}, {"step": "SiH* → Si* + H*", "times": "5", "rev-vdW-DF2": [-0.42, 0.31, 10.1, 10.7, 11.0], "r²SCAN+rVV10": [-0.38, 0.47, 8.4, 9.3, 9.8], "optB88-vdW": [-0.35, 0.35, 9.7, 10.3, 10.7], "RPBE": [-0.48, 0.28, 10.4, 10.9, 11.2], "bonds_at_the_saddle": "Si–H 2.09 Å", "log10_prefactor": 13.4}, {"step": "1/2 W(s) + Si* → 1/2 WSi2(s)", "times": "5", "reaction_energy_eV": {"rev-vdW-DF2": -0.52, "r²SCAN+rVV10": -0.62, "optB88-vdW": -0.48}}, {"step": "2 H* → H2*", "times": "15", "rev-vdW-DF2": [1.08, 1.73, -4.5, -1.4, 0.8], "r²SCAN+rVV10": [1.31, 1.92, -6.5, -3.0, -0.6], "optB88-vdW": [1.08, 1.8, -5.2, -2.0, 0.3], "RPBE": [1.06, 1.8, -5.1, -1.9, 0.3], "bonds_at_the_saddle": "H–H 0.95 Å", "log10_prefactor": 13.8}, {"step": "H2* → H2(g)", "times": "15", "rev-vdW-DF2": [0.06, 0.06, 11.3, 11.2, 11.2], "r²SCAN+rVV10": [0.06, 0.06, 11.4, 11.3, 11.2], "optB88-vdW": [0.08, 0.08, 11.1, 11.1, 11.1], "RPBE": [-0.02, 0.0, 12.2, 12.0, 11.8], "log10_prefactor": 11.8}]}]}, "competing_reactions": {"fastest_steps_of_each_reactant_and_ligand": {"WF6*": [{"step": "WF6* → WF5* + F*", "values": "as above"}, {"step": "WF6* → WF6(g)", "rev-vdW-DF2": [0.97, 0.97, 5.4, 7.1, 8.2], "r²SCAN+rVV10": [1.44, 1.44, 0.4, 3.0, 4.7], "optB88-vdW": [1.13, 1.13, 3.7, 5.7, 7.0], "RPBE": [0.26, 0.26, 13.0, 13.1, 13.1], "log10_prefactor": 15.6}, {"step": "WF6* + SiH3* → WF5* + SiH3F*", "note": "Its top isn't a converged saddle, but is held where a learned potential's was.", "rev-vdW-DF2": [-0.06, 5.8, 6.7, 7.4], "r²SCAN+rVV10": [0.14, 0.62, 4.7, 5.8, 6.6], "optB88-vdW": [-0.02, 0.63, 4.6, 5.8, 6.6], "RPBE": [0.17, 0.69, 4.0, 5.2, 6.1], "log10_prefactor": 11.3}], "SiH3Cl*": [{"step": "SiH3Cl* → SiH3Cl(g)", "rev-vdW-DF2": [0.34, 0.34, 11.9, 12.3, 12.6], "r²SCAN+rVV10": [0.35, 0.35, 11.8, 12.2, 12.5], "optB88-vdW": [0.39, 0.39, 11.3, 11.8, 12.1], "RPBE": [-0.14, 0.0, 13.0, 13.1, 13.1], "log10_prefactor": 15.2}, {"step": "SiH3Cl* → SiH2Cl* + H*", "values": "as above"}, {"step": "SiH3Cl* → SiH3* + Cl*", "rev-vdW-DF2": [-1.28, 0.27, 8.7, 9.1, 9.4], "r²SCAN+rVV10": [-1.43, 0.32, 8.1, 8.7, 9.0], "optB88-vdW": [-1.26, 0.34, 7.9, 8.5, 8.9], "RPBE": [-1.3, 0.45, 6.7, 7.5, 8.0], "bonds_at_the_saddle": "Si–Cl 2.26 Å", "log10_prefactor": 11.5}]}, "the_precursor_alone": {"about": "One dose and purge of the precursor on the clean face at 400 °C, in rev-vdW-DF2's simulation.", "gases_given_off_less_taken_up_per_nm2": {"WF6(g)": -7.7, "SiF4(g)": 5.5, "SiF2(g)": 4.5, "WF5(g)": 0.24}, "left_on_each_nm2": {"F*": 14}, "one_of_its_routes": "WF6(g) → W(s) + 6 F*", "steps": [{"step": "WF6(g) → WF6*", "values": "as above"}, {"step": "WF6* → WF5* + F*", "values": "as above"}, {"step": "WF5* → WF4* + F*", "values": "as above"}, {"step": "WF4* → WF3* + F*", "values": "as above"}, {"step": "WF3* → WF2* + F*", "values": "as above"}, {"step": "WF2* → WF* + F*", "values": "as above"}, {"step": "WF* → W* + F*", "values": "as above"}, {"step": "W* → W(s)", "values": "as above"}]}, "by_thermodynamics": {"about": "Each reactant's most favourable overall reaction by itself or with the film, whatever its rate, among the calculated solids and this network's gases, by rev-vdW-DF2's free energy at 300 °C.", "WF6": {"reaction": "3/4 WSi2(s) + WF6(g) → 7/4 W(s) + 3/2 SiF4(g)", "electronic energy, and free energy at 200, 300 and 400 °C with each gas at 1 bar, in eV": {"rev-vdW-DF2": [-3.95, -4.28, -4.35, -4.42], "r²SCAN+rVV10": [-4.36, -4.69, -4.76, -4.83], "optB88-vdW": [-4.1, -4.43, -4.5, -4.57], "RPBE": [-3.77, -4.1, -4.17, -4.24]}, "agreement": "The functionals agree on the sign at 300 °C, where they differ by up to 0.59 eV, or 13% of its mean size."}, "SiH3Cl": {"reaction": "SiH3Cl(g) → 3/4 Si(s) + 1/4 SiCl4(g) + 3/2 H2(g)", "electronic energy, and free energy at 200, 300 and 400 °C with each gas at 1 bar, in eV": {"rev-vdW-DF2": [-0.21, -0.53, -0.59, -0.65], "r²SCAN+rVV10": [-0.18, -0.5, -0.56, -0.62], "optB88-vdW": [-0.17, -0.5, -0.56, -0.62], "RPBE": [-0.01, -0.33, -0.39, -0.45]}, "agreement": "The functionals agree on the sign at 300 °C, where they differ by up to 0.20 eV, or 38% of its mean size."}}, "decomposition_in_the_gas": {"method": "Single points in Gaussian bases in our DFT code, on PBE0-D3(BJ) structures, for the single steps that a search with the learned potential OrbMol-v2 found likeliest. Saddles have transition-state theory's rates, and bonds that break without one a ceiling, from rejoining at every collision. The rates are for 10 Pa of the vapour in 100 Pa of N2, and are forward ones alone, so less is lost where the products rejoin. Surfaces, chains and routes of several steps aren't counted, and can be far faster. Against 5 measured rates of silanes' and aluminium alkyls' eliminations at high pressure, the rates were off by a mean factor of 18.1 in ωB97M-V, 19.8 in PBE0-D3(BJ) and 86.0 in r²SCAN-D4. As free-energy barriers, in ωB97M-V, 8 differences between them of over 0.2 eV (0.68 on average) were 29% off, and 100% had the right sign. So ωB97M-V missed our pass mark (tenfold, with differences under 50% off and 85% right in sign). No transition metal's rate was checked, nor the slowing at low pressure. These rates aren't in the simulation.", "WF6": {"fastest_at_400_°C": "WF6 → WF5 + F", "log10 of a ceiling on the calculated channels' forward rate per second at 200, 300 and 400 °C": {"ωB97M-V": [-33.5, -24.4, -18.0], "PBE0-D3(BJ)": [-33.9, -24.7, -18.2], "r²SCAN-D4": [-38.8, -28.7, -21.6], "ωB97M(2)": [-34.9, -25.5, -18.9], "CCSD(T)": [-35.2, -25.7, -19.1]}}, "SiH3Cl": {"fastest_at_400_°C": "SiH3Cl → SiHCl + H2", "log10 of the calculated channels' forward rate per second at 200, 300 and 400 °C": {"ωB97M-V": [-16.1, -11.2, -7.7], "PBE0-D3(BJ)": [-14.9, -10.2, -6.9], "r²SCAN-D4": [-14.4, -9.8, -6.6], "ωB97M(2)": [-17.2, -12.1, -8.5], "CCSD(T)": [-16.5, -11.5, -8.0]}}}}, "simulated_growth": {"about": "Simulated every 25 °C. Growth is the metal's atoms a nm² in the last cycle, and counts from 0.15. It's unlimited, as in chemical vapour deposition, if it's over 30 or if a dose of the precursor by itself still deposits over a quarter as much after 200 to 1,900 s of it, on the shared steps, which lack any traps or routes that this cycle's add. That deposit may then still be changing, by tenfold or more. What one reactant deposits otherwise is named at about that share, and etching is a net loss of the metal. Such rates assume an endless supply of gas. Self-limited growth needn't be saturated, since the cycle may clear the residues that stop a reactant by itself. A window is where growth is self-limited, the metal's share of the deposit is within 9 at.% of the film's, the precursor doesn't go on depositing with its residues, and no foreign solid is named. One is named only if it's favoured at the end of every dose (in unlimited growth, of the precursor's), among the elements and the incomplete set of compounds, nearly all binary, that were calculated. The face also has to hold over one atom a nm² of each of its foreign elements, even if only in whole ligands, so a solid may be favoured within a window too. Of several, the one that gains most for each of its atoms is named, though another may be more stable. Where the cycles swing, and no solid passes that test in all of them, one that passes it in over half of them is named. All four functionals put every checked deposition from a halide, a carbonyl or RuO4 too far uphill, by about half of its enthalpy's mean size, so a lack of growth, or etching, may be false even where they agree.", "doubt": "In rev-vdW-DF2 at 375 to 400 °C a dose converts or removes nearly all of the main solid in the one layer within reach, so with a deeper reach it might go on. Near or below the simulated amounts of Cl* and F*, DFT's layers rebuild the face or react, so their saturation is unsure, and a real face may go on reacting. Whether rev-vdW-DF2 has a window rests on which adsorbates are assumed to crowd each other.", "rev-vdW-DF2": {"outcomes": {"50 to 225 °C": "no growth of WSi2", "250 to 350 °C": "self-limited growth, off the film's composition", "375 °C": "self-limited growth, off the film's composition; a dose converts or removes nearly all of the main solid within reach, so the amounts may depend on that assumed depth", "400 to 650 °C": "self-limited growth; a dose converts or removes nearly all of the main solid within reach, so the amounts may depend on that assumed depth"}, "°C": [100, 150, 200, 250, 300, 350, 400], "W in a cycle": [0, 0.024, 0.042, 0.24, 1.0, 3.5, 5.7], "Si in a cycle": [0, -0.019, 0, 0, 0, 1.4, 11], "W from the precursor alone": [0.0092, 0.019, 0.029, 0.0075, 0, 0, -0.0064], "still_changing_in_the_last_cycle": "175 °C", "earlier_cycles_that_did_grow_where_the_last_doesn't,_if_ten_or_more": {"200 °C": 24, "225 °C": 16}, "where_the_layer_swings_from_cycle_to_cycle_so_that_the_last_ones'_mean_is_given": "400 °C", "at_225_°C_where_the_cycles_give_no_growth": {"left_on_each_nm2": {"F*": 13, "Cl*": 5.4, "H*": 3.8}, "most_limiting_step": "SiH3Cl* → SiH2Cl* + H*, in the dose and purge of SiH3Cl. Its barrier on the bare face is 0.29 eV. Made ten times faster both ways, it raises the growth a few cycles later from 0.11 to 0.68, the most of 24 tried that pile up no residue. Over the last 20 of 200 more cycles the mean growth is 0.68 with that haste, and 0.11 without."}}, "r²SCAN+rVV10": {"outcomes": {"50 to 300 °C": "no growth of WSi2", "325 to 425 °C": "self-limited growth, off the film's composition", "450 to 475 °C": "self-limited growth, off the film's composition; a dose converts or removes nearly all of the main solid within reach, so the amounts may depend on that assumed depth", "500 to 650 °C": "self-limited growth; a dose converts or removes nearly all of the main solid within reach, so the amounts may depend on that assumed depth"}, "°C": [100, 150, 200, 250, 300, 350, 400], "W in a cycle": [0, 0, 0.021, 0.019, 0.1, 0.55, 2.2], "Si in a cycle": [0, 0, -0.011, 0, 0, 0, 0.038], "W from the precursor alone": [0.013, 0, 0.0054, 0.021, 0, 0, 0], "earlier_cycles_that_did_grow_where_the_last_doesn't,_if_ten_or_more": {"100 °C": 10, "250 °C": 27, "275 °C": 12, "300 °C": 10}, "where_the_layer_swings_from_cycle_to_cycle_so_that_the_last_ones'_mean_is_given": "525 °C", "at_300_°C_where_the_cycles_give_no_growth": {"left_on_each_nm2": {"F*": 16, "Cl*": 5.4, "H*": 2.4, "WCl3*": 0.17}, "most_limiting_step": "SiH3Cl* → SiH2Cl* + H*, in the dose and purge of SiH3Cl. Its barrier on the bare face is 0.32 eV. Made ten times faster both ways, it raises the growth a few cycles later from 0.1 to 0.62, the most of 21 tried that pile up no residue. Over the last 20 of 200 more cycles the mean growth is 0.6 with that haste, and 0.1 without."}}, "optB88-vdW": {"outcomes": {"50 to 250 °C": "no growth of WSi2", "275 to 375 °C": "self-limited growth, off the film's composition", "400 °C": "self-limited growth, off the film's composition; a dose converts or removes nearly all of the main solid within reach, so the amounts may depend on that assumed depth", "425 to 650 °C": "self-limited growth; a dose converts or removes nearly all of the main solid within reach, so the amounts may depend on that assumed depth"}, "°C": [100, 150, 200, 250, 300, 350, 400], "W in a cycle": [0, 0.039, 0.016, 0.083, 0.36, 1.4, 4.3], "Si in a cycle": [0, -0.057, 0, 0, 0, 0, 2.5], "W from the precursor alone": [0.013, 0, 0, 0.0078, 0, 0, 0], "still_changing_in_the_last_cycle": "75 and 175 °C", "earlier_cycles_that_did_grow_where_the_last_doesn't,_if_ten_or_more": {"175 °C": 28, "200 °C": 12, "225 °C": 16, "250 °C": 10}, "at_250_°C_where_the_cycles_give_no_growth": {"left_on_each_nm2": {"F*": 16, "Cl*": 5.5, "H*": 3.3}, "most_limiting_step": "SiH3Cl* → SiH2Cl* + H*, in the dose and purge of SiH3Cl. Its barrier on the bare face is 0.38 eV. Made ten times faster both ways, it raises the growth a few cycles later from 0.083 to 0.41, the most of 26 tried that pile up no residue. Over the last 20 of 200 more cycles the mean growth is 0.41 with that haste, and 0.083 without."}}, "RPBE": {"outcomes": {"50 to 400 °C": "no growth of WSi2", "425 to 550 °C": "self-limited growth, off the film's composition", "575 to 625 °C": "self-limited growth, off the film's composition; a dose converts or removes nearly all of the main solid within reach, so the amounts may depend on that assumed depth", "650 °C": "self-limited growth; a dose converts or removes nearly all of the main solid within reach, so the amounts may depend on that assumed depth"}, "°C": [100, 150, 200, 250, 300, 350, 400], "W in a cycle": [0, 0, 0, 0.0066, 0.022, 0.017, 0.091], "Si in a cycle": [0, 0, -0.0057, -0.011, -0.056, 0, 0], "W from the precursor alone": [0, 0, 0, 0.011, 0, 0, 0], "still_changing_in_the_last_cycle": "275 and 325 °C", "earlier_cycles_that_did_grow_where_the_last_doesn't,_if_ten_or_more": {"375 °C": 39, "400 °C": 31}, "at_400_°C_where_the_cycles_give_no_growth": {"left_on_each_nm2": {"F*": 4.3, "Cl*": 3.9, "H*": 0.35, "WCl*": 0.052}, "most_limiting_step": "SiH3Cl* → SiH2Cl* + H*, in the dose and purge of SiH3Cl. Its barrier on the bare face is 0.31 eV. Made ten times faster both ways, it raises the growth a few cycles later from 0.091 to 0.3, the most of 23 tried that pile up no residue. Over the last 20 of 200 more cycles the mean growth is 0.7 with that haste, and 0.091 without."}}, "rev-vdW-DF2, if every adsorbate crowds every other": {"50 to 475 °C": "no growth of WSi2", "500 to 575 °C": "etching", "600 to 650 °C": "self-limited growth; a dose converts or removes nearly all of the main solid within reach, so the amounts may depend on that assumed depth"}, "rev-vdW-DF2, if a metal atom can join or leave the film with one halogen, as at a kink": {"50 to 225 °C": "no growth of WSi2", "250 to 350 °C": "self-limited growth, off the film's composition", "375 °C": "self-limited growth, off the film's composition; a dose converts or removes nearly all of the main solid within reach, so the amounts may depend on that assumed depth", "400 to 650 °C": "self-limited growth; a dose converts or removes nearly all of the main solid within reach, so the amounts may depend on that assumed depth"}}, "one_simulated_cycle": {"about": "The mean of the last 34 of the 100 cycles, which swing, of rev-vdW-DF2's simulation at 400 °C, on each nm². Only the largest amounts are given.", "doses": [{"dose": "WF6", "gases_given_off_less_taken_up": {"SiF2(g)": 8.3, "WF6(g)": -5.9, "SiF4(g)": 1.1, "SiClF3(g)": 0.57, "WF5(g)": 0.22, "H2(g)": 0.038, "SiHF3(g)": 0.03}, "left_after_its_purge": {"F*": 14, "Cl*": 4.1, "H*": 0.074}, "change_in_solids": {"W(s)": 11, "WSi2(s)": -5.0}}, {"dose": "SiH3Cl", "gases_given_off_less_taken_up": {"H2(g)": 61, "SiH3Cl(g)": -43, "SiCl2(g)": 18, "HCl(g)": 6.3, "SiF2(g)": 2.1, "SiF4(g)": 1.0, "SiClF3(g)": 0.83}, "left_after_its_purge": {"Cl*": 4.7, "F*": 3.1, "H*": 0.21}, "change_in_solids": {"W(s)": -11, "WSi2(s)": 11}}]}, "simulated_window_up_to_400_°C": {"rev-vdW-DF2": "400 °C", "r²SCAN+rVV10": "none", "optB88-vdW": "none", "RPBE": "none", "agreement": "The functionals disagree on whether there is one.", "rev-vdW-DF2, if every adsorbate crowds every other": "none", "rev-vdW-DF2, if a metal atom can join or leave the film with one halogen, as at a kink": "400 °C", "self-limited growth, without the window's other conditions": {"rev-vdW-DF2": "250 to 400 °C", "r²SCAN+rVV10": "325 to 400 °C", "optB88-vdW": "275 to 400 °C", "RPBE": "none"}}}